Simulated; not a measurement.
{"title": "On NiCl₂(10-14), one Ni atom takes 1 Br in exchange for the surface's halide", "sort": "ligand exchange", "process": "A model of a step in thermal atomic layer etching. Materials and reagents are varied systematically, so this pair needn't be a known or workable etch.", "surface": "NiCl₂(10-14). The reacting atom is one of the top Ni atoms, chosen for its low coordination. It starts with 5 Cl as neighbours, of which no Cl is terminal.", "notation": "Each energy is that of its equation's right side less the left, so it's negative where energy is released. What isn't in square brackets is a gas.", "series": [{"series": "On chlorides, heavier halides and chlorinated surfaces, a metal atom takes 1 Br in exchange for the surface's halide", "what_changes": "the surface", "here": "NiCl₂(10-14)"}, {"series": "On the (10-14) face of a dichloride of the CdCl₂ type, a metal atom takes 1 Br in exchange for the surface's halide", "what_changes": "the compound", "here": "NiCl₂"}, {"series": "On NiCl₂(10-14), one Ni atom takes 1 of an anionic ligand in exchange for the surface's halide", "what_changes": "the ligand", "here": "Br"}, {"series": "On NiCl₂(10-14), one Ni atom takes one Br after another", "what_changes": "their number", "here": 1}], "method": {"slab": "The slab was cut from the crystal, at r²SCAN+rVV10's lattice, as a stoichiometric and nonpolar one whose ending the learned potential PET-MAD chose. Both its sides were relaxed in r²SCAN+rVV10 before its lowest atoms were held. Its ions start in high spin, all parallel. The searches for lower electronic states keep that order, and no Hubbard U is used. For this record DFT relaxed all but the 18 held atoms of the slab's 72 (Ni₂₄Cl₄₈), in a periodic cell of 12.48 by 12.48 Å at 112° (1.44 nm²) that is 27.5 Å high.", "dft": "Plane-wave PAW DFT in our DFT code, with a cutoff of 570 eV (around which the plane waves fade out), the Γ point alone, Gaussian smearing of 0.02 eV and a dipole correction. Each gas is one molecule in a box, at the same cutoff. Structures were converged on r²SCAN+rVV10's own forces, to 0.03 eV/Å unless a doubt says otherwise, by our optimiser, in which a learned potential only chooses the next point. Each energy is then a single point with a search for lower electronic states, magnetic ones included. The values in HSE06-D3(BJ), rev-vdW-DF2, RPBE and ωB97M-V are such single points on r²SCAN+rVV10's structures, and not those methods' own minima or saddles. RPBE has no dispersion term, so can put a state that dispersion binds, as it does a large adsorbed molecule, far too high.", "search": "Each changed surface was searched with the potential PET-MAD-S 1.6, learned from r²SCAN without spin, with D3(BJ) added, in 144 to 480 relaxations from random starts, short hot dynamics, ligands placed anew and hops of anions. That potential was shown Mg in place of Ni, and Zn for the reacting atom. The lowest forms were then annealed and ranked again by a second learned potential, for further starts. Only forms in which every ligand is whole and bonded to the reacting atom, and no other metal atom has moved by over 1.6 Å, were counted. Those counts include a deeper search, from new starts and with more moves of anions, for the surface without its Ni atom and 2 Cl. The vacancy was also searched without the limit on moves, which gained 0.1 eV at most. Molecules' shapes and spins were searched with the learned potential OrbMol-v2. DFT relaxed the lowest one or few of each, and its own lowest is given. A lower form may exist.", "crystal": "The bulk crystal is NiCl₂ in the space group R-3m, relaxed in r²SCAN+rVV10, with a 7×7×7 mesh of k-points. It starts as a ferromagnet, and its largest moment in μB ends at 1.7 in HSE06-D3(BJ), 1.5 in RPBE, 1.4 in rev-vdW-DF2, 1.6 in r²SCAN+rVV10 and 1.7 in ωB97M-V."}, "known_errors": ["This sort missed our check against the temperatures at which chlorosilanes and TiCl₄ begin to etch fluoride powders, which tests only an order. Over 17 cases, the energy of an atom's whole removal from one flat face in r²SCAN+rVV10 put 28 of 38 like pairs (74%) in the measured order, where the mark was 75% and chance gives 50%. Those cases rest on seven slabs, and no other ligand or sort of surface was tested.", "A search with twice the effort and another seed led DFT to a form of one of the changed surfaces over 0.1 eV lower in 11 of 46 repeated cases (by up to 1.33 eV). Those repeats were made without any deeper search. On halides, slabs with 1.5 to 2.1 times the atoms changed 12 cases' energies by 0.076 eV on average (2.1% of their mean size), and by at most 0.22. VASP, on the same structures and where it found the same total moments, changed 26 cases' energies by 0.035 eV on average (1.3% of their mean size), and by at most 0.18. A finer k-mesh changed 24 cases' energies by 0.007 eV on average (0.2% of their mean size), and by at most 0.08.", "With two or more ligands on the atom, one search alone can miss a far lower form. ", "Molecules and crystals passed our check of the changes between like cases, against measured or tabulated enthalpies, which include the vibrations that these energies lack. r²SCAN+rVV10's mean errors, with their shares of the enthalpies' mean size, were 0.17 eV (5%) for 19 sublimations of halides, 0.10 eV (9%) for 13 gaseous dimers and adducts, 0.31 eV (33%) for 9 gas reactions that each exchange two to four F for Cl (half of it from InF₃ alone) and 0.33 eV (35%) for 4 reactions that form gaseous acetylacetonates. In the first two groups its values mostly lie above the enthalpies. On r²SCAN+rVV10's structures the four shares were 4, 8, 50 and 52% in HSE06-D3(BJ); 11, 10, 39 and 46% in rev-vdW-DF2; 43, 42, 41 and 53% in RPBE; 4, 5, 35 and 24% in ωB97M-V.", "Energies are electronic ones, extrapolated to no smearing, with no zero-point, thermal or entropy terms and no spin–orbit coupling. They hold for this slab and coverage, and the slab's size wasn't varied for this case.", "These are differences between minima. No barrier was calculated, nor any decomposition of the ligands, and each gas is the one written molecule, though some would condense or form larger ones."], "values": [{"quantity": "energy to take up the last ligand from its acid", "definition": "[the starting surface] + HBr → [the surface with 1 Br on its Ni atom and 1 Cl fewer] + HCl", "eV": {"r²SCAN+rVV10": -0.14, "HSE06-D3(BJ)": -0.19, "rev-vdW-DF2": -0.17, "RPBE": -0.09, "ωB97M-V": -0.13}, "agreement": "The 4 methods with dispersion agree on the sign, and span 0.06 eV, or 43% of r²SCAN+rVV10's value. RPBE, without dispersion, has the same sign as r²SCAN+rVV10."}, {"quantity": "energy for the atom to leave with its ligands", "definition": "[the surface with 1 Br on its Ni atom and 1 Cl fewer] → [the surface without its Ni atom and 2 Cl] + NiClBr", "eV": {"r²SCAN+rVV10": 3.41, "HSE06-D3(BJ)": 3.33, "rev-vdW-DF2": 2.75, "RPBE": 1.31, "ωB97M-V": 3.46}, "agreement": "The 4 methods with dispersion agree on the sign, and span 0.71 eV, or 21% of r²SCAN+rVV10's value. RPBE, without dispersion, has the same sign as r²SCAN+rVV10."}, {"quantity": "energy for the atom to leave as its plain halide", "definition": "[the starting surface] → [the surface without its Ni atom and 2 Cl] + NiCl₂", "eV": {"r²SCAN+rVV10": 3.42, "HSE06-D3(BJ)": 3.31, "rev-vdW-DF2": 2.75, "RPBE": 1.39, "ωB97M-V": 3.47}, "agreement": "The 4 methods with dispersion agree on the sign, and span 0.72 eV, or 21% of r²SCAN+rVV10's value. RPBE, without dispersion, has the same sign as r²SCAN+rVV10."}, {"quantity": "energy of the whole removal from this site", "definition": "[the starting surface] + HBr → [the surface without its Ni atom and 2 Cl] + NiClBr + HCl", "eV": {"r²SCAN+rVV10": 3.27, "HSE06-D3(BJ)": 3.15, "rev-vdW-DF2": 2.59, "RPBE": 1.22, "ωB97M-V": 3.33}, "agreement": "The 4 methods with dispersion agree on the sign, and span 0.74 eV, or 23% of r²SCAN+rVV10's value. RPBE, without dispersion, has the same sign as r²SCAN+rVV10."}, {"quantity": "energy of the whole removal from the bulk crystal", "definition": "[one Ni atom's share of the bulk crystal] + HBr → NiClBr + HCl", "eV": {"r²SCAN+rVV10": 2.46, "HSE06-D3(BJ)": 2.41, "rev-vdW-DF2": 1.87, "RPBE": 0.72, "ωB97M-V": 2.48}, "agreement": "The 4 methods with dispersion agree on the sign, and span 0.61 eV, or 25% of r²SCAN+rVV10's value. RPBE, without dispersion, has the same sign as r²SCAN+rVV10."}], "states": {"about": "All of these are r²SCAN+rVV10's, unless a key names another method. An atom's number is its place in the cell, and a bonded neighbour is any atom within about 1.3 times the sum of the covalent radii. Atoms' moments are Hirshfeld's. A slab's gap and edges are those of the whole thin slab at its k-points, surface states and underside included, so they aren't the material's own. Where a molecule has no bound empty level, its LUMO is a state of its box. The dipole is the whole cell's, and is positive where its positive end is on top. Numbers differ from state to state. Positions are those of the reacting atom, its ligands and their bonded neighbours, or of the atoms around a vacancy, with the vacuum along +z.", "each": [{"state": "the starting surface", "formula": "Ni₂₄Cl₄₈", "bonded_neighbours_Å": {"Ni23": "Cl61 2.30, Cl66 2.30, Cl48 2.32, Cl58 2.41, Cl57 2.41"}, "bonds_that_tie_it_to_the_surface_Å": {"Ni23": [2.3, 2.3, 2.32, 2.41, 2.41]}, "bader_charges_e": {"Ni23": 1.11}, "moments_muB": {"cell": 48.0, "Ni23": 1.62, "sizes on the other Ni": "1.59 to 1.62"}, "gap_eV": {"r²SCAN+rVV10": 1.77, "HSE06-D3(BJ)": 3.66}, "band_edges_from_the_vacuum_eV": {"r²SCAN+rVV10": {"highest_filled": -6.74, "lowest_empty": -4.97}, "HSE06-D3(BJ)": {"highest_filled": -7.54, "lowest_empty": -3.88}}, "dipole_e_Å": 0.0, "positions_Å": "Ni23 9.66 1.98 13.49; Cl48 9.74 2.10 11.17; Cl57 9.17 4.34 13.56; Cl58 12.03 2.41 13.56; Cl61 10.26 -0.20 13.86; Cl66 7.41 1.73 13.87"}, {"state": "the surface with 1 Br on its Ni atom and 1 Cl fewer", "formula": "Ni₂₄BrCl₄₇", "other_starts_relaxed_by_dft_lie_higher_by_eV": [0.0, 0.03, 0.04, 0.04], "bonded_neighbours_Å": {"Ni23": "Cl61 2.30, Cl48 2.32, Cl58 2.40, Cl57 2.42, Br72 2.43"}, "bonds_that_tie_it_to_the_surface_Å": {"Ni23": [2.3, 2.32, 2.4, 2.42]}, "ligands'_bonds_to_metal_atoms_Å": ["Br: Br72–Ni22 2.43, Br72–Ni23 2.43"], "rise_from_its_starting_place_Å": 0.02, "bader_charges_e": {"Ni23": 1.08, "Br72": -0.48}, "moments_muB": {"cell": 48.0, "Ni23": 1.61, "Br72": 0.2, "sizes on the other Ni": "1.59 to 1.62"}, "gap_eV": {"r²SCAN+rVV10": 1.69, "HSE06-D3(BJ)": 3.53}, "band_edges_from_the_vacuum_eV": {"r²SCAN+rVV10": {"highest_filled": -6.67, "lowest_empty": -4.98}, "HSE06-D3(BJ)": {"highest_filled": -7.42, "lowest_empty": -3.9}}, "dipole_e_Å": 0.0, "positions_Å": "Ni22 6.78 3.95 13.50; Ni23 9.70 1.98 13.50; Cl48 9.74 2.09 11.18; Cl57 9.17 4.34 13.56; Cl58 12.06 2.43 13.56; Cl61 10.31 -0.21 13.88; Br72 7.34 1.63 14.00"}, {"state": "HBr", "formula": "HBr", "bonded_neighbours_Å": {"H1": "Br2 1.42"}, "bader_charges_e": {"H1": 0.13, "Br2": -0.13}}, {"state": "HCl", "formula": "HCl", "bonded_neighbours_Å": {"H1": "Cl2 1.28"}, "bader_charges_e": {"H1": 0.29, "Cl2": -0.29}}, {"state": "the surface without its Ni atom and 2 Cl", "formula": "Ni₂₃Cl₄₆", "other_starts_relaxed_by_dft_lie_higher_by_eV": [0.0, 1.11], "bonded_neighbours_Å": {"Cl47": "Ni19 2.32, Ni16 2.32", "Cl57": "Ni23 2.20, Ni19 2.41", "Cl56": "Ni22 2.20, Ni16 2.41", "Ni23": "Cl57 2.20, Cl59 2.24, Cl60 2.29, Cl58 2.30", "Ni22": "Cl56 2.20, Cl63 2.24, Cl54 2.29, Cl45 2.29", "Cl59": "Ni23 2.24, Ni17 2.34", "Ni21": "Cl52 2.36, Cl53 2.37, Cl55 2.38, Cl58 2.40, Cl33 2.40, Cl60 2.44", "Ni17": "Cl61 2.29, Cl33 2.32, Cl59 2.34, Cl48 2.39, Cl60 2.41"}, "moments_muB": {"cell": 46.0, "sizes on the other Ni": "1.59 to 1.64"}, "gap_eV": {"r²SCAN+rVV10": 1.41, "HSE06-D3(BJ)": 3.27}, "dipole_e_Å": 0.2, "positions_Å": "Ni17 15.47 -1.84 13.50; Ni21 15.00 0.59 11.11; Ni22 6.77 4.25 13.47; Ni23 12.85 0.17 13.47; Cl47 9.73 2.09 11.12; Cl56 8.97 4.28 13.61; Cl57 12.05 2.21 13.61; Cl59 13.18 -2.00 13.97"}, {"state": "NiClBr", "formula": "NiBrCl", "bonded_neighbours_Å": {"Ni1": "Cl2 2.04, Br3 2.17"}, "bader_charges_e": {"Ni1": 0.92, "Cl2": -0.5, "Br3": -0.42}, "moments_muB": {"molecule": 2.0, "Ni1": 1.54, "Br3": 0.24, "Cl2": 0.22}, "homo_lumo_gap_eV": {"r²SCAN+rVV10": 2.09, "HSE06-D3(BJ)": 3.64}, "positions_Å": "Ni1 8.01 8.05 8.04; Cl2 8.09 9.77 9.15; Br3 7.92 6.23 6.85"}, {"state": "NiCl₂", "formula": "NiCl₂", "bonded_neighbours_Å": {"Ni1": "Cl3 2.04, Cl2 2.04"}, "bader_charges_e": {"Ni1": 0.99, "Cl3": -0.49}, "moments_muB": {"molecule": 2.0, "Ni1": 1.55, "Cl2": 0.22, "Cl3": 0.22}}]}, "run_times": ["r²SCAN+rVV10 relaxation in our DFT code, with the learned potential PET-MAD choosing the steps, 12 runs (69 to 72 atoms): 149 to 535 s each on 16 vCPUs (AMD EPYC, Intel Xeon).", "r²SCAN+rVV10 single point in our DFT code, with a search for lower electronic states, 12 runs (69 to 72 atoms): 85 to 280 s each on 16 vCPUs (AMD EPYC, Intel Xeon).", "search for low forms with the learned potential PET-MAD and D3(BJ), 3 runs (69 to 72 atoms): 682 to 751 s each on 16 vCPUs (AMD EPYC, Intel Xeon).", "search for low forms with the learned potential PET-MAD and D3(BJ), 3 runs (69 to 72 atoms): 618 to 865 s each on 32 vCPUs (AMD EPYC, Intel Xeon).", "rev-vdW-DF2 single point in our DFT code, with a search for lower electronic states, 4 runs (69 to 72 atoms): 79 to 119 s each on 16 vCPUs (AMD EPYC).", "RPBE single point in our DFT code, with a search for lower electronic states, 4 runs (69 to 72 atoms): 41 to 64 s each on 16 vCPUs (AMD EPYC).", "HSE06-D3(BJ) single point in our DFT code, with a search for lower electronic states, 3 runs (69 to 72 atoms): 21 to 25 s each on one H200.", "ωB97M-V single point in our DFT code, with a search for lower electronic states, 3 runs (69 to 72 atoms): 49 to 63 s each on one H200.", "anneals by molecular dynamics, and relaxations with a learned potential, and not DFT, 3 runs (69 to 72 atoms): 103 to 228 s each on one shared H100.", "HSE06-D3(BJ) single point in our DFT code, with a search for lower electronic states (72 atoms): 541 s on 16 vCPUs (AMD EPYC).", "ωB97M-V single point in our DFT code, with a search for lower electronic states (72 atoms): 2,412 s on 16 vCPUs (Intel Xeon).", "search for a molecule's low forms with the learned potential OrbMol-v2, 4 runs (2 to 3 atoms): 9 to 18 s each on 8 vCPUs (AMD EPYC).", "r²SCAN+rVV10 relaxation of a molecule in our DFT code, with the learned potential OrbMol-v2 choosing the steps, 4 runs (2 to 3 atoms): 13 to 179 s each on 16 vCPUs (AMD EPYC, Intel Xeon).", "r²SCAN+rVV10 single point of a molecule in our DFT code, with a search for lower electronic states, 4 runs (2 to 3 atoms): 36 to 455 s each on 8 vCPUs (AMD EPYC, Intel Xeon).", "rev-vdW-DF2 single point of a molecule in our DFT code, with a search for lower electronic states, 4 runs (2 to 3 atoms): 19 to 153 s each on 8 vCPUs (AMD EPYC, Intel Xeon).", "RPBE single point of a molecule in our DFT code, with a search for lower electronic states, 4 runs (2 to 3 atoms): 9 to 72 s each on 8 vCPUs (AMD EPYC, Intel Xeon).", "HSE06-D3(BJ) single point of a molecule in our DFT code, with a search for lower electronic states, 2 runs (2 atoms): 17 to 21 s each on 8 vCPUs (AMD EPYC).", "ωB97M-V single point of a molecule in our DFT code, with a search for lower electronic states, 2 runs (2 atoms): 59 to 60 s each on 8 vCPUs (AMD EPYC).", "HSE06-D3(BJ) single point of a molecule in our DFT code, with a search for lower electronic states (3 atoms): 54 s on 16 vCPUs (Intel Xeon).", "ωB97M-V single point of a molecule in our DFT code, with a search for lower electronic states (3 atoms): 82 s on 16 vCPUs (AMD EPYC).", "HSE06-D3(BJ) single point of a molecule in our DFT code, with a search for lower electronic states (3 atoms): 13 s on one H200.", "ωB97M-V single point of a molecule in our DFT code, with a search for lower electronic states (3 atoms): 22 s on one H200.", "r²SCAN+rVV10 single point of the bulk crystal in our DFT code, with a search for lower electronic states (3 atoms): 4 s on 16 vCPUs (AMD EPYC).", "rev-vdW-DF2 single point of the bulk crystal in our DFT code, with a search for lower electronic states (3 atoms): 5 s on 16 vCPUs (AMD EPYC).", "RPBE single point of the bulk crystal in our DFT code, with a search for lower electronic states (3 atoms): 4 s on 16 vCPUs (AMD EPYC).", "HSE06-D3(BJ) single point of the bulk crystal in our DFT code, with a search for lower electronic states (3 atoms): 46 s on 16 vCPUs (AMD EPYC).", "ωB97M-V single point of the bulk crystal in our DFT code, with a search for lower electronic states (3 atoms): 14 s on one H200."]}